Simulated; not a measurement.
{"formula": "AmMo2Si2C", "space_group": "P4/mmm", "property": "relaxed structure and formation energy", "method": {"name": "r²SCAN", "program": "dft", "known_error": "On compounds of Pa to Cm in our tests, with or without rVV10, it missed over 50 measured formation enthalpies by 0.07 to 0.08 eV per atom and 147 volumes by 2.2% on average."}, "notes": ["DFT took every step of the relaxation. No distortion of lower symmetry was looked for, except any that an order of spins or orbitals brings, so the crystal may be unstable against one.", "The values with spin–orbit coupling rest on a further run, with no atom moved and the spins started along c. All the others leave it out. With Pa to Cm we haven't tested the coupling's effect on the formation energy against measurement, and it can differ much between functionals and between programs.", "The hull is built from a list of measured and predicted phases of these elements, in the same method. Most of those were relaxed by a learned potential and then loosely by DFT, which in a few left the potential's cell as it was.", "In our tests the cohesive energies of 22 transition metals missed by 0.4 eV per atom on average, and a compound carries its elements' errors in proportion.", "In our tests the cohesive energies of Th to Cm missed by up to 1 eV per atom.", "The density takes Am's mass number as 243.", "The states at the Fermi level are averaged over about 0.1 eV.", "Our list of phases has no other structure of this formula, so none was compared.", "Nearly all the compounds of Am from which the hull is built are copies of like elements' compounds, so a missing competing phase is likelier than usual.", "A partly filled 5f shell has several states in r²SCAN, and a calculation can end in one that is up to 0.1 eV per atom above the lowest, with another gap and another ranking of the magnetic orders. In our tests, r²SCAN's volumes for metals with moments on americium ran from 4 to 15% too large. In our tests against measurement, r²SCAN bound trivalent americium too weakly, by about 0.8 eV for each Am atom, and tetravalent by 0.4. So it can make americium divalent where it really isn't.", "The moments on americium are the spins alone, without the orbital moment. In trivalent americium, the usual kind, the orbital moment cancels the spin, so americium may really have no moment.", "Americium has no stable isotope, so this crystal is radioactive.", "DFT can miss strong correlation in the 5f bands of americium, so the real states at the Fermi level may be quite different.", "r²SCAN can give a metal moments that are too large, or that the real one lacks, and can choose the wrong order."], "structure": {"cell": {"a": 4.194, "c": 5.393}, "sites": [["Am", "1a", 0, 0, 0], ["Mo", "2e", 0, 0.5, 0.5], ["Si", "2h", 0.5, 0.5, 0.2204], ["C", "1b", 0, 0, 0.5]], "relaxed_in": "r²SCAN", "before_relaxation": {"source": "a calculated one, made by putting other elements into a structure from the Materials Project or the Crystallography Open Database, with its cell estimated from like compounds, by learned potentials and a fit to DFT's volumes", "space_group": "P4/mmm", "cell": {"a": 4.156, "c": 5.495}, "sites": [["Am", "1a", 0, 0, 0], ["Mo", "2e", 0, 0.5, 0.5], ["Si", "2h", 0.5, 0.5, 0.2207], ["C", "1b", 0, 0, 0.5]]}}, "values": {"formation_energy_eV_per_atom": -0.419, "energy_above_hull_meV_per_atom": 0, "cohesive_energy_eV_per_atom": 5.5, "band_gap_eV": 0.0, "states_at_fermi_level_per_eV_per_atom": 0.48, "unenhanced_sommerfeld_coefficient_mJ_per_K2_per_mol_of_atoms": 1.12, "density_g_per_cm3": 8.81, "volume_Å3_per_atom": 15.81, "magnetic_order": "ferromagnetic", "kind_of_order_is_decided_in_this_method": true, "net_moment_μB_per_formula_unit": 6.19, "formation_energy_with_spin_orbit_eV_per_atom": -0.43, "band_gap_with_spin_orbit_eV": 0.0, "states_at_fermi_level_with_spin_orbit_per_eV_per_atom": 0.57, "dimensions_of_bonding": 3, "is_polar": false, "nearest_neighbours_Å": {"Mo–C": 2.1, "Si–Si": 2.38, "Am–C": 2.7}, "neighbours": {"Am": "2 C at 2.70 Å (180° apart), 8 Si at 3.20 Å and 8 Mo at 3.42 Å", "Mo": "2 C at 2.10 Å (180° apart), 4 Si at 2.58 Å, 4 Mo at 2.97 Å and 4 Am at 3.42 Å", "Si": "1 Si at 2.38 Å, 4 Mo at 2.58 Å and 4 Am at 3.20 Å [1 more Si at 3.02 Å]", "C": "4 Mo at 2.10 Å and 2 Am at 2.70 Å [CMo₄Am₂ octahedron]"}, "lowest_mixture_of_other_formulas": [{"formula": "AmSi", "space_group": "Cmcm", "share_of_atoms": 0.333, "formation_energy_eV_per_atom": -0.62, "structure_is_by_analogy": true}, {"formula": "Mo5Si3", "space_group": "I4/mcm", "share_of_atoms": 0.333, "formation_energy_eV_per_atom": -0.399, "structure_is_from": "the Materials Project"}, {"formula": "MoC", "space_group": "P-6m2", "share_of_atoms": 0.25, "formation_energy_eV_per_atom": -0.159, "structure_is_from": "the Materials Project"}, {"formula": "SiC", "space_group": "P6_3mc", "share_of_atoms": 0.083, "formation_energy_eV_per_atom": -0.3, "structure_is_from": "the Materials Project"}], "energy_above_that_mixture_meV_per_atom": -14}, "notes_on_the_results": {"notes": ["The formation energy is relative to distorted double hcp Am (antiferromagnetic in r²SCAN, unlike the real metal), bcc Mo, diamond Si and graphite.", "The relaxed crystal is itself among the listed phases, one built by analogy with a form of CeMo₂Si₂C."]}, "run_times": {"relaxation_and_ground_state": ["r²SCAN single point, 9 runs (spin-polarised): from 6 s (6 atoms, 96 k-points) to 20 s (6 atoms, 1,152 k-points) on 4 vCPUs (AMD EPYC), summing to 1.8 min.", "r²SCAN single point, 5 runs (spin-polarised): from 12 s (12 atoms, 250 k-points, light settings) to 44 s (24 atoms, 288 k-points) on 16 vCPUs (Intel Xeon), summing to 2.3 min.", "r²SCAN relaxation, 3 runs (spin-polarised): from 18 s (6 atoms, 392 k-points, 6 steps) to 1.9 min (24 atoms, 288 k-points, 4 steps) on 16 vCPUs, summing to 2.8 min.", "r²SCAN single point with band energies (6 atoms, 1,152 k-points, bands at 205 k-points, spin-polarised): 19 s on 16 vCPUs (AMD EPYC).", "r²SCAN single point with density of states (6 atoms, 216 k-points, 1,728-point k-mesh for the density of states, spin-polarised): 11 s on 4 vCPUs (AMD EPYC).", "r²SCAN+SOC single point with density of states (6 atoms, 216 k-points, 1,728-point k-mesh for the density of states): 89 s on 16 vCPUs (Intel Xeon).", "Together these used 2.0 vCPU-hours."]}}